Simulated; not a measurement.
{"formula": "C10H16Br4Se", "space_group": "C2/c", "property": "orbital make-up of the electronic states", "method": {"name": "r²SCAN+rVV10, with Löwdin's projections of the states", "program": "our DFT code", "known_error": "In our tests on 61 crystals, our DFT code and VASP agreed within 0.05 eV on a centre and 1 point on a share nine times in ten, but another choice of orbitals often changes a share by 10 to 60% of itself, and typically moves a centre by 0.1 eV, or by 0.3 for an early metal's d and 0.7 for a metal's p."}, "notes": ["Our DFT code projects the states on free atoms' orbitals, made orthogonal by Löwdin's method, and our own script averages over energy, so counts and shares are approximate.", "A shell's centre is the mean energy of the middle 80% of its filled states, over all its element's atoms, and its marks are the means around their 10% and 90% points. Its count includes its share of the bonds, so a formally empty shell has one too.", "Energies are from the valence-band top, and states are counted down to −12 eV, or −17 for C 2p, Se 4p and Br 4p. A shell may have gaps between its marks, so its centre is a mean and needn't be a level. Weight in a distant band can pull a mark far out, and the centre too.", "The shares of the highest filled and the lowest empty state are means over any states that are degenerate with them. Those within 0.3 eV can differ, since a flatter band nearby can outweigh that state.", "The rest of the states lies in shells that aren't named, such as most elements' outer s, or in no orbital, as between the atoms.", "These states are calculated without spin–orbit coupling, which would split Br 4p and Se 4p.", "The remaining notes are on the crystal's structure and ground state.", "In a crystal of molecules, the gap in r²SCAN+rVV10 was typically 35 to 45% narrower than by G₀W₀ in our tests."], "structure": {"cell": {"a": 20.796, "b": 6.012, "c": 15.152, "beta": 132.64}, "sites": [["C", "8f", 0.0546, 0.0056, 0.2159], ["C", "8f", 0.0979, 0.215, 0.2957], ["C", "8f", 0.1263, 0.1098, 0.7303], ["C", "8f", 0.1806, 0.0823, 0.246], ["C", "8f", 0.1892, 0.2243, 0.3374], ["H", "8f", -0.0006, 0.0465, 0.1221], ["H", "8f", 0.0585, 0.3586, 0.2401], ["H", "8f", 0.1024, 0.2123, 0.3717], ["H", "8f", 0.1445, 0.1708, 0.161], ["H", "8f", 0.1661, 0.2175, 0.8091], ["H", "8f", 0.2101, 0.3942, 0.3428], ["H", "8f", 0.2377, 0.1493, 0.4262], ["H", "8f", 0.2431, 0.027, 0.2773], ["Se", "4e", 0, 0.7926, 0.25], ["Br", "8f", 0.0801, 0.3087, 0.5958], ["Br", "8f", 0.1419, 0.236, 0.9708]], "relaxed_in": "r²SCAN+rVV10", "starting_structure": "a measured one from the Crystallography Open Database"}, "values": {"filled_shells": {"C 2p": {"electrons_per_atom": 3.2, "centre_eV": null, "lower_mark_eV": null, "upper_mark_eV": -2.1}, "H 1s": {"electrons_per_atom": 0.7, "centre_eV": -4.61, "lower_mark_eV": -8.9, "upper_mark_eV": -2.0}, "Se 4p": {"electrons_per_atom": 3.4, "centre_eV": null, "lower_mark_eV": null, "upper_mark_eV": -1.5}, "Br 4p": {"electrons_per_atom": 5.3, "centre_eV": -1.19, "lower_mark_eV": -4.0, "upper_mark_eV": -0.2}}, "shares_within_0.3_eV_of_the_valence_band_top_percent": {"Br 4p": 84, "C 2p": 6, "Se 4p": 5, "H 1s": 1, "the rest": 3}, "shares_within_0.3_eV_of_the_conduction_band_bottom_percent": {"Br 4p": 45, "Se 4p": 44, "H 1s": 3, "C 2p": 2, "the rest": 7}, "shares_of_the_highest_filled_state_percent": {"Br 4p": 75, "Se 4p": 10, "C 2p": 8, "H 1s": 2, "the rest": 4}, "shares_of_the_lowest_empty_state_percent": {"Br 4p": 44, "Se 4p": 43, "H 1s": 4, "C 2p": 2, "the rest": 7}}, "ground_state": {"method": "r²SCAN+rVV10", "program": "our DFT code", "energy_above_hull_meV_per_atom": 65, "magnetic_order": "none"}, "notes_on_the_results": {"notes": ["Part of C 2p lies far down, among the s bands, which pull its lower mark down to −10.5 eV, and can pull its centre too, which comes out at −4.64 eV, so neither is given as a value.", "Part of Se 4p lies far down, among the s bands, which pull its lower mark down to −9.8 eV, and can pull its centre too, which comes out at −4.10 eV, so neither is given as a value."]}, "run_times": {"this_property": ["Our DFT code, r²SCAN+rVV10 single point with density of states (62 atoms, 5×5×5 k-mesh, 10×10×10 k-mesh for the density of states): 10 min on 16 vCPUs (AMD EPYC)."]}}